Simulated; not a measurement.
{"material": "amorphous SiO₂/largely crystalline HfO₂ with an oxide layer of 75% B and 25% Tm", "family": "dipole layers between amorphous silica and largely crystalline hafnia", "design": {"dopant": "Tm", "codopant": "B", "share": 75}, "added_cations_1e14_per_cm2": {"B": 5.44, "Tm": 1.81}, "method": "Learned potentials made this structure. NEP89 quenched the two films, and PET-MAD relaxed them, and then, with every mass set to 25 u, melted the middle of the stack at 5000 K, held it at 3200 K for 4.5 ps, cooled it to 1400 K in 9 ps and then to 100 K, and relaxed it. r²SCAN in our DFT code at 500 eV (PAW, Γ point, dipole correction) then relaxed it for up to 12 steps, towards 0.12 eV/Å. Atoms tagged 0 stayed where the potentials put them, and those tagged 2 moved as one body. The undoped stacks' and crystalline oxides' values were calculated beforehand in our DFT code, with the same PAW files. A threshold shift is the vacuum step of a blank, which is the same stack with a layer of HfO₂, less this stack's. The learned potential is poor for open 4f shells, so it melted Lu in place of Tm, and only the DFT relaxation tells the two apart. There Tm is trivalent, with its 4f electrons held in the core, so their levels are left out of the gap.", "check_against_measurements": "This method missed its check: for six elements, differences between mean shifts were 0.32 V off, where 0.25 was allowed and predicting no change gives 0.44. That supports a large change's direction, and not its size. The other quantities are unchecked. No measured shift was compared for B. No measured shift was compared for Tm.", "limits": "There is no silicon channel, gate metal or fixed charge, and the layer was put at the interface by hand. The potentials have no explicit long-range electrostatics. PET-MAD's energies favour large dipoles more than r²SCAN's do, so it probably exaggerates differences between layers. The slab's free faces can set its gap. The melt's height is fixed by an assumed volume for each oxide, which the added thickness mostly repeats.", "note": "This is one small glass. Its step scatters from glass to glass by 0.6 to 1.2 V, depending on the layer, so only the mean of many is a prediction. A state's shares are as our DFT code divides it among the atoms, and another division would give other shares.", "caution": "Some of these results are doubtful; see the notes after them.", "zero_of_the_shifts": "The blank only adds HfO₂ to HfO₂, which should shift nothing, yet its vacuum step lies 0.26 ± 0.05 V from that of the stack with no layer, for an unknown cause. So the zero of these shifts is unsure by about that much, and those from the blank were mostly more negative than the measured ones. This layer's mean shift is negative from the blank and positive from the stack with no layer, so the calculation doesn't show which way it moves a threshold.", "threshold_shift_of_all_cells_V": {"mean": -0.228, "standard_error": 0.086, "cells": 127, "mean_from_the_stack_with_no_layer": 0.036}, "r2SCAN": {"vacuum_step_hafnia_less_silica_eV": -1.434, "slab_gap_eV": 4.146, "highest_filled_state_shares": {"Si": 0.0, "O": 0.93, "Hf": 0.04, "Tm": 0.03, "B": 0.01}, "lowest_empty_state_shares": {"Si": 0.0, "O": 0.4, "Hf": 0.6, "Tm": 0.0, "B": 0.0}, "threshold_shift_V": 0.167, "largest_force_left_eV_per_angstrom": 1.127, "dopants": {"B": {"effective_coordination_number": 3.11, "oxygen_bond_angstrom": 1.392, "share_of_its_oxygens_on_Si": 0.47, "share_of_its_oxygens_on_Hf": 0.47}, "Tm": {"effective_coordination_number": 4.85, "oxygen_bond_angstrom": 2.203, "share_of_its_oxygens_on_Si": 0.18, "share_of_its_oxygens_on_Hf": 0.73}}, "Si_O_Si_bridges": 43, "oxygens_on_one_Si": 10, "O_O_bonds": 0}, "structure_from_the_learned_potentials": {"cell_angstrom": [10.5, 10.5, 29.0], "elements": "Si O Si O O O O O O Si O O Si O O O Si O O O Si O O O Si O O O O O Si O Si Si Si Si Si Si O O O O O Si Si O O O Si O O Si O Si Si O O Si O Si O O O O Si O O O O O Si O O O O Hf O O O O Hf O O Hf O Hf Hf O O O O O Hf O Hf O Hf O Hf Hf Hf O Hf O Hf O Hf O Hf O O Hf O O Hf O Hf O O O O O O Hf Hf Hf Hf O O O O Hf O O O O O O O O O Hf O O O O Tm B O B O O B O O O O O B Tm B B O O", "tags": "11010110011110111000000011111010111100011100100100101001100110111001000112222112122212121111211211121212221122211211221112111221122222221111221211111111111111111111", "positions_angstrom": [[6.536, 4.075, 13.183], [7.811, 3.104, 12.919], [9.562, 9.841, 6.675], [0.162, 6.403, 11.226], [8.583, 8.67, 6.066], [9.656, 4.024, 10.939], [9.646, 1.594, 11.588], [3.155, 3.699, 8.23], [9.185, 4.072, 5.97], [1.23, 1.884, 13.743], [2.69, 9.968, 10.711], [0.771, 8.8, 12.051], [7.907, 7.52, 9.761], [2.905, 9.26, 7.962], [4.103, 8.005, 9.91], [5.396, 3.444, 9.641], [2.753, 8.852, 9.524], [1.441, 1.63, 7.665], [7.373, 2.01, 6.149], [2.531, 6.176, 7.68], [7.741, 3.559, 6.601], [5.068, 5.57, 7.959], [2.299, 7.861, 5.739], [6.284, 1.317, 8.421], [2.018, 9.836, 12.205], [1.214, 2.795, 9.976], [9.209, 8.405, 10.27], [1.44, 0.737, 12.614], [7.294, 0.572, 12.684], [8.574, 0.166, 7.691], [5.736, 0.111, 12.749], [7.752, 3.458, 8.256], [5.168, 8.037, 11.118], [6.72, 2.641, 9.228], [4.711, 4.248, 10.858], [8.084, 1.82, 11.963], [7.122, 0.737, 7.164], [2.515, 6.272, 6.062], [0.587, 4.054, 7.685], [4.538, 7.133, 12.398], [5.446, 9.508, 11.627], [3.736, 5.348, 10.142], [2.121, 0.061, 5.761], [1.067, 1.28, 6.096], [9.292, 5.542, 11.213], [4.037, 5.784, 5.585], [10.129, 0.573, 5.762], [1.354, 8.042, 9.635], [3.575, 5.255, 8.514], [0.416, 9.106, 7.186], [5.941, 4.759, 11.799], [7.108, 8.424, 6.765], [8.526, 5.846, 12.591], [5.492, 5.781, 6.399], [1.964, 9.177, 6.636], [6.605, 7.484, 10.729], [5.778, 2.731, 18.306], [1.657, 3.068, 8.402], [7.347, 8.009, 8.325], [0.201, 2.844, 11.276], [8.433, 5.995, 9.891], [6.373, 9.893, 6.606], [3.787, 3.363, 11.853], [0.9, 3.138, 12.718], [0.216, 7.951, 10.79], [0.985, 2.749, 5.387], [1.237, 5.369, 5.514], [7.365, 2.108, 10.57], [6.233, 7.219, 6.133], [6.572, 4.59, 6.073], [0.334, 4.105, 6.084], [5.218, 10.021, 14.174], [7.716, 1.739, 19.768], [2.423, 8.335, 21.792], [0.66, 3.402, 23.607], [4.172, 7.222, 22.079], [5.918, 5.815, 21.593], [3.048, 9.338, 13.375], [2.152, 1.408, 17.816], [7.676, 0.595, 23.544], [5.811, 0.794, 19.274], [4.168, 3.406, 23.606], [0.666, 0.593, 23.55], [4.166, 1.971, 22.081], [8.537, 6.898, 14.762], [0.672, 7.219, 22.086], [6.058, 5.971, 19.192], [7.664, 3.404, 23.603], [0.778, 7.014, 19.948], [1.029, 4.446, 19.546], [7.758, 4.837, 19.593], [7.886, 9.882, 15.619], [9.414, 4.554, 23.18], [0.706, 1.712, 19.961], [3.375, 5.372, 16.48], [2.41, 0.558, 21.595], [9.4, 0.318, 19.505], [1.984, 6.549, 17.646], [2.281, 0.348, 19.498], [2.414, 4.554, 23.18], [2.566, 5.866, 19.491], [5.916, 3.086, 21.785], [0.758, 8.194, 18.105], [4.164, 5.845, 23.547], [0.662, 1.968, 22.078], [4.178, 8.654, 23.607], [9.678, 5.574, 19.406], [1.952, 3.908, 16.797], [5.917, 4.555, 23.174], [7.672, 8.654, 23.605], [5.922, 8.338, 21.784], [4.506, 8.87, 17.423], [7.333, 7.449, 19.958], [9.415, 5.814, 21.6], [0.833, 3.003, 18.137], [6.474, 4.742, 17.457], [9.425, 9.807, 23.176], [9.425, 8.336, 21.792], [4.051, 1.374, 19.965], [3.501, 5.833, 14.297], [7.922, 9.598, 18.949], [0.677, 8.651, 23.613], [7.841, 2.216, 16.382], [7.874, 3.132, 18.095], [9.155, 0.738, 16.008], [7.667, 1.97, 22.074], [5.925, 9.804, 23.176], [10.188, 9.365, 16.882], [6.939, 5.241, 14.216], [5.919, 0.562, 21.593], [7.663, 5.847, 23.552], [7.672, 7.221, 22.08], [4.168, 0.595, 23.549], [2.413, 3.082, 21.795], [9.42, 0.561, 21.589], [2.408, 5.81, 21.597], [4.677, 1.277, 12.368], [9.713, 1.518, 17.916], [4.613, 3.632, 16.366], [9.623, 4.143, 17.92], [0.666, 5.843, 23.557], [2.423, 9.804, 23.181], [4.33, 7.118, 16.539], [9.414, 3.089, 21.787], [6.541, 7.751, 17.835], [4.094, 4.99, 18.448], [3.606, 1.661, 16.287], [4.008, 6.49, 13.368], [2.622, 2.034, 14.518], [6.9, 8.554, 19.072], [2.765, 9.13, 18.432], [4.26, 6.924, 19.982], [3.881, 9.702, 14.427], [3.49, 9.763, 15.723], [5.613, 9.258, 19.307], [9.577, 6.997, 18.023], [5.048, 0.38, 17.444], [10.492, 1.488, 14.73], [8.053, 6.041, 13.889], [8.344, 8.056, 16.445], [5.491, 3.752, 17.404], [4.505, 2.57, 12.721], [5.302, 3.131, 13.703], [0.524, 9.647, 19.55]]}, "structure_after_r2SCAN": {"cell_angstrom": [10.5, 10.5, 29.0], "elements": "Si O Si O O O O O O Si O O Si O O O Si O O O Si O O O Si O O O O O Si O Si Si Si Si Si Si O O O O O Si Si O O O Si O O Si O Si Si O O Si O Si O O O O Si O O O O O Si O O O O Hf O O O O Hf O O Hf O Hf Hf O O O O O Hf O Hf O Hf O Hf Hf Hf O Hf O Hf O Hf O Hf O O Hf O O Hf O Hf O O O O O O Hf Hf Hf Hf O O O O Hf O O O O O O O O O Hf O O O O Tm B O B O O B O O O O O B Tm B B O O", "tags": "11010110011110111000000011111010111100011100100100101001100110111001000112222112122212121111211211121212221122211211221112111221122222221111221211111111111111111111", "positions_angstrom": [[6.511, 4.215, 13.221], [7.762, 3.223, 12.911], [9.562, 9.841, 6.675], [0.182, 6.599, 11.387], [8.583, 8.67, 6.066], [9.712, 4.201, 10.908], [9.746, 1.814, 11.727], [3.155, 3.699, 8.23], [9.185, 4.072, 5.97], [1.622, 2.281, 13.532], [2.832, 10.043, 10.683], [0.864, 9.055, 12.017], [8.084, 7.689, 9.725], [2.905, 9.26, 7.962], [4.346, 8.149, 9.757], [5.438, 3.458, 9.708], [2.903, 8.893, 9.526], [1.441, 1.63, 7.665], [7.373, 2.01, 6.149], [2.531, 6.176, 7.68], [7.741, 3.559, 6.601], [5.068, 5.57, 7.959], [2.299, 7.861, 5.739], [6.284, 1.317, 8.421], [2.15, 10.041, 12.173], [1.212, 2.82, 9.949], [9.428, 8.561, 10.116], [1.648, 0.99, 12.542], [7.425, 0.662, 12.609], [8.574, 0.166, 7.691], [5.862, 0.255, 12.632], [7.752, 3.458, 8.256], [5.404, 8.368, 10.947], [6.732, 2.644, 9.236], [4.714, 4.29, 10.895], [8.146, 1.964, 11.96], [7.122, 0.737, 7.164], [2.515, 6.272, 6.062], [0.587, 4.054, 7.685], [4.782, 7.514, 12.231], [5.536, 9.913, 11.279], [3.745, 5.377, 10.132], [2.121, 0.061, 5.761], [1.067, 1.28, 6.096], [9.338, 5.706, 11.246], [4.037, 5.784, 5.585], [10.129, 0.573, 5.762], [1.582, 7.987, 9.75], [3.575, 5.255, 8.514], [0.416, 9.106, 7.186], [5.907, 4.883, 11.84], [7.108, 8.424, 6.765], [8.514, 5.955, 12.587], [5.492, 5.781, 6.399], [1.964, 9.177, 6.636], [6.885, 7.823, 10.798], [6.221, 3.596, 18.109], [1.657, 3.068, 8.402], [7.347, 8.009, 8.325], [0.251, 3.032, 11.243], [8.543, 6.157, 9.892], [6.373, 9.893, 6.606], [3.793, 3.442, 11.873], [1.113, 3.462, 12.546], [0.356, 8.089, 10.81], [0.985, 2.749, 5.387], [1.237, 5.369, 5.514], [7.524, 2.165, 10.512], [6.233, 7.219, 6.133], [6.572, 4.59, 6.073], [0.334, 4.105, 6.084], [5.465, 9.81, 13.924], [8.226, 2.692, 19.508], [2.937, 9.31, 21.519], [1.174, 4.376, 23.334], [4.686, 8.196, 21.805], [6.432, 6.789, 21.32], [3.119, 9.551, 13.404], [2.729, 2.374, 17.524], [8.19, 1.569, 23.27], [6.344, 1.667, 19.005], [4.682, 4.38, 23.332], [1.181, 1.567, 23.276], [4.68, 2.945, 21.807], [8.361, 7.317, 14.602], [1.186, 8.193, 21.812], [6.543, 6.905, 18.974], [8.178, 4.379, 23.33], [1.25, 7.95, 19.69], [1.518, 5.372, 19.241], [8.238, 5.785, 19.364], [8.34, 10.581, 15.326], [9.928, 5.529, 22.907], [1.218, 2.656, 19.689], [3.785, 6.231, 16.278], [2.924, 1.532, 21.322], [9.902, 1.262, 19.258], [2.486, 7.488, 17.424], [2.795, 1.305, 19.209], [2.928, 5.528, 22.907], [3.052, 6.788, 19.253], [6.43, 4.06, 21.512], [1.238, 9.109, 17.871], [4.679, 6.82, 23.273], [1.176, 2.942, 21.805], [4.692, 9.628, 23.334], [10.163, 6.472, 19.147], [2.288, 4.882, 16.476], [6.431, 5.53, 22.901], [8.186, 9.629, 23.332], [6.437, 9.312, 21.51], [4.977, 9.701, 17.201], [7.857, 8.402, 19.693], [9.929, 6.789, 21.326], [1.302, 3.904, 17.835], [6.876, 5.625, 17.274], [9.939, 10.781, 22.903], [9.94, 9.31, 21.518], [4.579, 2.245, 19.694], [3.671, 6.367, 14.158], [8.364, 10.587, 18.688], [1.191, 9.625, 23.339], [8.247, 2.934, 16.235], [8.307, 4.045, 17.824], [9.58, 1.429, 15.854], [8.181, 2.945, 21.801], [6.439, 10.778, 22.902], [10.62, 10.202, 16.638], [6.961, 5.398, 14.224], [6.434, 1.536, 21.32], [8.177, 6.821, 23.279], [8.186, 8.196, 21.806], [4.683, 1.569, 23.275], [2.927, 4.057, 21.522], [9.935, 1.535, 21.315], [2.922, 6.784, 21.324], [4.792, 1.442, 12.577], [10.253, 2.37, 17.652], [4.984, 4.499, 16.243], [10.064, 5.013, 17.69], [1.18, 6.818, 23.284], [2.938, 10.778, 22.907], [4.796, 7.961, 16.269], [9.928, 4.063, 21.513], [7.028, 8.651, 17.585], [4.556, 5.834, 18.289], [4.249, 2.446, 15.978], [4.232, 6.95, 13.213], [3.165, 2.504, 14.051], [7.386, 9.486, 18.815], [3.25, 10.053, 18.214], [4.757, 7.887, 19.695], [4.097, 9.988, 14.309], [3.834, 10.544, 15.538], [6.082, 10.141, 19.062], [10.071, 7.852, 17.734], [5.582, 1.201, 17.139], [11.091, 2.074, 14.747], [7.996, 6.272, 13.842], [8.757, 8.727, 16.131], [5.861, 4.65, 17.276], [4.29, 2.696, 12.975], [5.27, 3.358, 13.856], [1.011, 10.591, 19.269]]}, "notes_on_the_results": {"known_limit": "Where our DFT code holds a lanthanide's 4f shell in the core, it uses pslibrary's PAW files with an added f projector. That projector was set by agreement with VASP, so a repeat in VASP isn't wholly independent. "}, "run_times": ["melt and quench of 2 cells with the learned potential PET-MAD, 64 runs (164 atoms): 2,099 to 4,952 s each on 4 vCPUs (AMD EPYC, Intel Xeon).", "r²SCAN relaxation in our DFT code, 128 runs (164 atoms): 104 to 811 s each on 16 vCPUs (AMD EPYC, Intel Xeon).", "HSE06 single point in our DFT code, 4 runs (164 atoms): 453 to 1,046 s each on 16 vCPUs (AMD EPYC, Intel Xeon)."]}